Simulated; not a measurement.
{"formula": "Ba6Si2I3Cl", "space_group": "C2/m", "property": "plasma frequency and Fermi velocity", "method": {"name": "r²SCAN+rVV10", "program": "The DFT code and BoltzTraP2 26.3.1", "known_error": "In our tests on 28 metals, its plasma frequencies missed the measured ones by 13% in the median and were mostly too high, most of all in the magnets Fe and FeSn, at 1.7 and 2.6 times the measured."}, "notes": ["BoltzTraP2 interpolated the bands from 826 irreducible k-points. The sums over the Fermi surface are at 300 K, without spin–orbit coupling. The plasma frequency is Drude's, unscreened. All electrons are taken to have one mean free path λ, which isn't calculated. Correlations that make electrons heavier are left out."], "caution": "Some of these results are doubtful; see the notes after them.", "values": {"plasma_frequency_eV": 0.37, "rms_fermi_velocity_1e5_m_per_s": 1.53, "resistivity_times_mean_free_path_1e-16_ohm_m2": 611, "lowest_plasma_frequency_eV": 0.08, "highest_plasma_frequency_eV": 0.53, "resistivity_times_mean_free_path_along_best_axis_1e-16_ohm_m2": 296, "resistivity_times_mean_free_path_along_worst_axis_1e-16_ohm_m2": null}, "structure": {"cell": {"a": 21.698, "b": 4.855, "c": 9.847, "beta": 107.01}, "sites": [["Ba", "4i", 0.1642, 0, 0.6071], ["Ba", "4i", 0.1769, 0, 0.0538], ["Ba", "4i", 0.4875, 0, 0.2641], ["Si", "4i", 0.3413, 0, 0.1847], ["I", "2a", 0, 0, 0], ["I", "4i", 0.3381, 0, 0.6743], ["Cl", "2c", 0, 0, 0.5]], "relaxed_in": "r²SCAN+rVV10", "starting_structure": "a calculated one from the Alexandria database"}, "ground_state": {"method": "r²SCAN+rVV10", "program": "dft", "energy_above_hull_meV_per_atom": 42, "magnetic_order": "none"}, "notes_on_the_results": {"notes": ["The plasma frequency is 0.53 eV along b, 0.36 along c and 0.08 normal to the bc plane, with a root mean square of 0.37. On their own k-mesh, these sums have 0.093 states per eV and atom at the Fermi level.", "The resistivity times λ is 296 × 10⁻¹⁶ Ω m² along b, 701 along c and 9500 normal to the bc plane, with a harmonic mean of 611. A product of over 999 isn't given as a value, since it is only rough, and the k-mesh's noise can make it far too low.", "A plasma frequency under 0.2 eV may be mostly the k-mesh's noise.", "In this method it has few carriers, whose number rests on a slight overlap of the bands, so these figures are only rough.", "The remaining notes are on the crystal's structure and ground state.", "The ground state's bands, in r²SCAN+rVV10, touch or overlap only slightly, and that functional can close a real gap."]}, "run_times": {"this_property": ["r²SCAN+rVV10 single point with band energies, 7 runs (12 atoms, 96 k-points): from 23 s (bands at 348 k-points) to 81 s (bands at 826 k-points) on 16 vCPUs, summing to 3.9 min.", "BoltzTraP2, band interpolation and Boltzmann transport, 4 runs (12 atoms, 5 bands): from 2 s (50 irreducible k-points) to 5 s (826 irreducible k-points) on 4 vCPUs (Intel Xeon), summing to 12 s.", "Together these used 63 vCPU-minutes."]}}